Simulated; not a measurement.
{"material": "amorphous SiO₂/largely crystalline HfO₂ with an oxide layer of 50% Ba and 50% Ta", "family": "dipole layers between amorphous silica and largely crystalline hafnia", "design": {"dopant": "Ta", "codopant": "Ba", "share": 50}, "added_cations_1e14_per_cm2": {"Ba": 3.63, "Ta": 3.63}, "method": "Learned potentials made this structure. NEP89 quenched the two films, and PET-MAD relaxed them, and then, with every mass set to 25 u, melted the middle of the stack at 5000 K, held it at 3200 K for 4.5 ps, cooled it to 1400 K in 9 ps and then to 100 K, and relaxed it. r²SCAN at 500 eV (PAW, Γ point, dipole correction) then relaxed it for up to 12 steps, towards 0.12 eV/Å. Atoms tagged 0 stayed where the potentials put them, and those tagged 2 moved as one body. The undoped stacks' and crystalline oxides' values were calculated beforehand in the DFT code, with the same PAW files. A threshold shift is the vacuum step of a blank, which is the same stack with a layer of HfO₂, less this stack's.", "check_against_measurements": "This method missed its check: for six elements, differences between mean shifts were 0.32 V off, where 0.25 was allowed and predicting no change gives 0.44. That supports a large change's direction, and not its size. The other quantities are unchecked. No measured shift was compared for Ba.", "limits": "There is no silicon channel, gate metal or fixed charge, and the layer was put at the interface by hand. The potentials have no explicit long-range electrostatics. PET-MAD's energies favour large dipoles more than r²SCAN's do, so it probably exaggerates differences between layers. The slab's free faces can set its gap. The melt's height is fixed by an assumed volume for each oxide, which the added thickness mostly repeats.", "note": "This is one small glass. Its step scatters from glass to glass by 0.6 to 1.2 V, depending on the layer, so only the mean of many is a prediction. A state's shares are as the DFT code divides it among the atoms, and another division would give other shares.", "zero_of_the_shifts": "The blank only adds HfO₂ to HfO₂, which should shift nothing, yet its vacuum step lies 0.26 ± 0.05 V from that of the stack with no layer, for an unknown cause. So the zero of these shifts is unsure by about that much, and those from the blank were mostly more negative than the measured ones.", "threshold_shift_of_all_cells_V": {"mean": -0.731, "standard_error": 0.082, "cells": 128, "mean_from_the_stack_with_no_layer": -0.466}, "r2SCAN": {"vacuum_step_hafnia_less_silica_eV": -0.252, "slab_gap_eV": 4.047, "highest_filled_state_shares": {"Si": 0.0, "O": 0.94, "Hf": 0.05, "Ta": 0.01, "Ba": 0.0}, "lowest_empty_state_shares": {"Si": 0.02, "O": 0.36, "Hf": 0.01, "Ta": 0.59, "Ba": 0.02}, "threshold_shift_V": -0.71, "largest_force_left_eV_per_angstrom": 0.158, "dopants": {"Ba": {"effective_coordination_number": 6.01, "oxygen_bond_angstrom": 2.71, "share_of_its_oxygens_on_Si": 0.2, "share_of_its_oxygens_on_Hf": 0.6}, "Ta": {"effective_coordination_number": 4.83, "oxygen_bond_angstrom": 1.936, "share_of_its_oxygens_on_Si": 0.14, "share_of_its_oxygens_on_Hf": 0.67}}, "Si_O_Si_bridges": 45, "oxygens_on_one_Si": 6, "O_O_bonds": 0}, "structure_from_the_learned_potentials": {"cell_angstrom": [10.5, 10.5, 30.0], "elements": "Si O Si O O Si Si O Si O O O O Si O Si O O O O Si O Si O O Si Si Si O O O O Si O O Si O O O Si O O O Si O Si O O O O O O O Si Si O O O O O O O Si Si Si O Si O O Si O O Hf Hf Hf Hf Hf O O O Hf Hf O Hf Hf O O O O O O Hf O O O O O O Hf Hf O Hf O O O O O O Hf O O O Hf O Hf O Hf Hf O O O O O Hf O Hf O O O O O Hf Hf O Hf Hf O O O O O O O O O O Ta O Ba Ta O Ta Ba O O O O O Ba O O Ta O O O Ba", "tags": "1111001010010000000001011110000101010010101000101011001100011111111100112221222221112211211212121111121211121212221211212212121212211221211121221111111111111111111111", "positions_angstrom": [[7.192, 4.767, 9.286], [5.589, 2.438, 12.007], [0.622, 1.338, 11.689], [0.246, 7.33, 12.405], [0.617, 8.298, 5.908], [5.634, 7.336, 8.589], [5.912, 1.827, 13.475], [6.863, 6.361, 9.038], [9.711, 7.595, 11.132], [8.092, 10.269, 7.984], [0.619, 5.64, 6.044], [4.903, 8.003, 9.878], [3.835, 1.949, 5.418], [0.667, 4.243, 6.874], [4.625, 6.351, 7.763], [8.202, 0.136, 6.39], [4.425, 3.103, 7.659], [7.179, 9.641, 5.578], [0.771, 4.534, 8.472], [8.822, 2.155, 8.619], [4.677, 1.736, 8.498], [5.865, 4.159, 10.003], [8.435, 2.931, 7.252], [2.31, 8.791, 9.952], [6.204, 2.9, 14.58], [2.829, 5.583, 11.687], [4.834, 3.284, 10.888], [1.352, 7.004, 6.504], [7.817, 1.752, 6.267], [5.42, 7.312, 5.416], [9.778, 3.491, 6.552], [10.202, 8.917, 10.312], [3.579, 0.453, 6.061], [8.274, 2.747, 12.241], [2.006, 3.444, 6.441], [3.609, 8.339, 10.787], [9.753, 10.49, 5.91], [1.272, 7.04, 8.137], [3.533, 7.06, 11.835], [5.799, 8.831, 5.983], [3.927, 9.577, 11.8], [2.869, 7.014, 5.956], [1.915, 1.078, 12.649], [7.788, 0.97, 9.033], [6.238, 1.427, 8.822], [0.658, 9.84, 6.406], [8.454, 4.419, 10.289], [2.009, 0.063, 5.851], [10.107, 6.388, 10.067], [0.725, 9.852, 8.015], [7.948, 0.609, 10.594], [8.226, 7.667, 11.637], [3.978, 0.544, 7.639], [3.627, 3.347, 6.264], [0.346, 5.968, 13.299], [1.001, 0.624, 10.279], [5.976, 8.555, 7.576], [4.214, 4.76, 5.665], [7.401, 4.099, 7.775], [1.856, 5.33, 12.96], [9.725, 4.931, 12.67], [4.055, 2.188, 9.954], [9.304, 3.811, 11.568], [0.905, 5.933, 9.256], [8.274, 1.126, 12.097], [3.867, 4.336, 11.698], [0.941, 9.651, 9.606], [0.161, 2.886, 11.311], [4.566, 9.791, 5.5], [4.319, 6.324, 6.16], [9.8, 0.652, 12.433], [2.128, 5.668, 10.261], [6.884, 4.41, 23.052], [9.471, 2.657, 24.15], [4.221, 9.659, 24.143], [2.677, 4.612, 19.288], [9.473, 9.657, 24.148], [8.324, 0.91, 24.576], [5.475, 6.158, 22.567], [2.753, 6.159, 22.763], [1.637, 4.41, 23.054], [5.58, 6.057, 20.356], [2.394, 4.141, 17.298], [10.49, 2.557, 20.438], [9.47, 6.156, 24.15], [5.515, 4.413, 24.527], [9.264, 7.88, 20.492], [6.861, 9.76, 18.858], [0.264, 7.912, 24.516], [4.504, 4.108, 19.876], [7.115, 2.385, 18.863], [1.637, 7.91, 23.046], [4.372, 9.08, 14.448], [8.323, 4.41, 24.578], [4.056, 7.889, 17.26], [0.264, 4.405, 24.524], [6.341, 7.911, 20.869], [3.758, 9.366, 19.628], [5.549, 9.805, 20.399], [10.478, 6.344, 16.973], [1.347, 9.642, 18.87], [6.886, 7.905, 23.048], [1.238, 6.152, 18.793], [2.75, 2.662, 22.766], [6.71, 0.876, 21.005], [10.239, 4.355, 16.918], [9.217, 6.149, 18.683], [0.226, 2.652, 22.568], [5.858, 2.685, 20.393], [8.005, 6.156, 22.756], [4.472, 1.26, 19.889], [5.471, 2.668, 22.567], [6.887, 0.91, 23.048], [2.75, 9.66, 22.755], [0.001, 9.573, 20.433], [5.513, 0.911, 24.515], [2.638, 0.742, 19.245], [2.482, 7.931, 18.88], [8.324, 7.903, 24.576], [1.529, 4.643, 20.949], [8.0, 2.662, 22.762], [3.074, 7.914, 24.573], [6.39, 6.691, 18.505], [4.221, 2.661, 24.153], [5.302, 4.59, 16.955], [1.635, 0.91, 23.049], [1.383, 7.907, 20.81], [3.074, 0.908, 24.574], [6.751, 6.673, 15.604], [0.223, 9.661, 22.563], [5.515, 7.91, 24.519], [3.036, 7.952, 15.522], [8.211, 7.893, 18.651], [3.073, 4.413, 24.583], [4.222, 6.16, 24.152], [10.373, 6.039, 20.424], [5.473, 9.656, 22.56], [9.356, 9.636, 18.669], [0.748, 2.215, 15.519], [6.735, 4.502, 20.948], [0.23, 6.155, 22.569], [1.406, 0.777, 20.92], [0.264, 0.905, 24.522], [7.997, 9.657, 22.766], [9.092, 7.798, 16.832], [9.525, 4.236, 20.498], [5.402, 6.384, 16.758], [9.323, 0.884, 20.49], [7.745, 3.516, 16.495], [3.236, 10.296, 13.419], [4.442, 1.178, 13.921], [8.198, 0.784, 18.672], [10.492, 10.107, 16.203], [4.0, 6.292, 15.191], [7.086, 0.662, 13.144], [1.522, 7.8, 16.893], [9.998, 2.012, 18.354], [8.22, 0.858, 16.861], [3.594, 3.688, 15.034], [2.263, 1.211, 17.372], [1.757, 2.732, 19.337], [0.935, 2.813, 17.206], [3.718, 6.465, 19.672], [1.906, 9.406, 14.427], [0.3, 6.24, 14.871], [6.478, 7.864, 13.302]]}, "structure_after_r2SCAN": {"cell_angstrom": [10.5, 10.5, 30.0], "elements": "Si O Si O O Si Si O Si O O O O Si O Si O O O O Si O Si O O Si Si Si O O O O Si O O Si O O O Si O O O Si O Si O O O O O O O Si Si O O O O O O O Si Si Si O Si O O Si O O Hf Hf Hf Hf Hf O O O Hf Hf O Hf Hf O O O O O O Hf O O O O O O Hf Hf O Hf O O O O O O Hf O O O Hf O Hf O Hf Hf O O O O O Hf O Hf O O O O O Hf Hf O Hf Hf O O O O O O O O O O Ta O Ba Ta O Ta Ba O O O O O Ba O O Ta O O O Ba", "tags": "1111001010010000000001011110000101010010101000101011001100011111111100112221222221112211211212121111121211121212221211212212121212211221211121221111111111111111111111", "positions_angstrom": [[7.199, 4.768, 9.282], [5.555, 2.299, 11.914], [0.655, 1.451, 11.676], [0.311, 7.401, 12.251], [0.617, 8.298, 5.908], [5.634, 7.336, 8.589], [5.889, 1.836, 13.438], [6.863, 6.361, 9.038], [9.697, 7.622, 11.046], [8.092, 10.269, 7.984], [0.619, 5.64, 6.044], [4.882, 8.02, 9.849], [3.835, 1.949, 5.418], [0.667, 4.243, 6.874], [4.625, 6.351, 7.763], [8.202, 0.136, 6.39], [4.425, 3.103, 7.659], [7.179, 9.641, 5.578], [0.771, 4.534, 8.472], [8.822, 2.155, 8.619], [4.677, 1.736, 8.498], [5.898, 4.116, 9.992], [8.435, 2.931, 7.252], [2.254, 8.792, 9.933], [6.039, 3.067, 14.39], [2.886, 5.582, 11.6], [4.844, 3.25, 10.858], [1.352, 7.004, 6.504], [7.817, 1.752, 6.267], [5.42, 7.312, 5.416], [9.778, 3.491, 6.552], [10.133, 8.958, 10.233], [3.579, 0.453, 6.061], [8.269, 2.834, 12.214], [2.006, 3.444, 6.441], [3.576, 8.376, 10.738], [9.753, 10.49, 5.91], [1.272, 7.04, 8.137], [3.516, 7.091, 11.781], [5.799, 8.831, 5.983], [3.916, 9.65, 11.679], [2.869, 7.014, 5.956], [1.985, 1.284, 12.583], [7.788, 0.97, 9.033], [6.238, 1.427, 8.822], [0.658, 9.84, 6.406], [8.468, 4.477, 10.273], [2.009, 0.063, 5.851], [10.136, 6.383, 10.037], [0.725, 9.852, 8.015], [7.963, 0.65, 10.603], [8.226, 7.639, 11.578], [3.978, 0.544, 7.639], [3.627, 3.347, 6.264], [0.418, 6.051, 13.141], [0.976, 0.659, 10.283], [5.976, 8.555, 7.576], [4.214, 4.76, 5.665], [7.401, 4.099, 7.775], [1.826, 5.274, 12.772], [9.712, 5.032, 12.674], [4.015, 2.195, 9.92], [9.311, 3.89, 11.562], [0.936, 5.928, 9.241], [8.298, 1.213, 12.095], [3.943, 4.358, 11.663], [0.908, 9.692, 9.607], [0.162, 2.984, 11.273], [4.566, 9.791, 5.5], [4.319, 6.324, 6.16], [9.833, 0.764, 12.431], [2.228, 5.669, 10.154], [6.562, 4.815, 22.606], [9.15, 3.062, 23.705], [3.899, 10.064, 23.698], [2.342, 5.02, 18.884], [9.152, 10.062, 23.702], [8.003, 1.315, 24.13], [5.153, 6.563, 22.122], [2.432, 6.564, 22.317], [1.316, 4.815, 22.609], [5.217, 6.454, 19.937], [2.021, 4.605, 16.894], [10.182, 2.961, 20.012], [9.149, 6.561, 23.704], [5.194, 4.818, 24.081], [8.934, 8.283, 20.064], [6.509, 10.152, 18.409], [-0.057, 8.317, 24.071], [4.132, 4.5, 19.524], [6.781, 2.752, 18.452], [1.316, 8.315, 22.601], [4.075, 8.918, 14.259], [8.002, 4.815, 24.133], [3.556, 7.88, 16.845], [-0.058, 4.81, 24.079], [6.04, 8.315, 20.411], [3.471, 9.772, 19.055], [5.211, 10.209, 19.959], [10.125, 6.745, 16.689], [1.021, 10.099, 18.425], [6.565, 8.31, 22.603], [0.853, 6.536, 18.427], [2.429, 3.067, 22.321], [6.389, 1.264, 20.557], [9.903, 4.792, 16.404], [8.821, 6.516, 18.298], [-0.096, 3.057, 22.123], [5.519, 3.087, 19.969], [7.684, 6.561, 22.311], [4.139, 1.641, 19.492], [5.15, 3.073, 22.122], [6.566, 1.315, 22.603], [2.429, 10.065, 22.31], [-0.322, 9.987, 19.989], [5.192, 1.316, 24.07], [2.328, 1.163, 18.772], [2.145, 8.335, 18.483], [8.003, 8.308, 24.13], [1.169, 5.0, 20.521], [7.678, 3.066, 22.316], [2.752, 8.318, 24.128], [5.999, 7.07, 18.084], [3.9, 3.066, 23.707], [4.94, 4.765, 16.802], [1.313, 1.314, 22.603], [1.066, 8.347, 20.376], [2.752, 1.313, 24.129], [6.47, 6.627, 15.276], [-0.099, 10.066, 22.117], [5.193, 8.315, 24.074], [2.471, 7.83, 15.121], [7.82, 8.276, 18.262], [2.752, 4.818, 24.138], [3.901, 6.565, 23.707], [10.004, 6.42, 20.035], [5.152, 10.06, 22.114], [9.014, 9.998, 18.231], [0.384, 2.583, 15.119], [6.398, 4.904, 20.498], [-0.092, 6.56, 22.124], [1.099, 1.202, 20.475], [-0.057, 1.31, 24.077], [7.675, 10.062, 22.321], [8.705, 8.131, 16.406], [9.178, 4.618, 20.073], [5.01, 6.511, 16.362], [9.011, 1.284, 20.025], [7.469, 3.954, 16.235], [3.21, 10.324, 13.324], [4.515, 1.065, 13.954], [7.852, 1.146, 18.246], [10.198, 10.482, 15.788], [3.708, 6.272, 14.844], [7.145, 0.746, 13.168], [1.098, 8.228, 16.588], [9.661, 2.456, 17.904], [7.89, 1.234, 16.445], [3.412, 3.592, 14.91], [2.074, 1.736, 16.893], [1.41, 3.134, 18.87], [0.582, 3.252, 16.778], [3.331, 6.862, 19.351], [1.69, 9.552, 14.132], [0.626, 6.578, 14.656], [6.292, 7.849, 13.084]]}, "run_times": ["melt and quench of 2 cells with the learned potential PET-MAD, 64 runs (166 atoms): 1,967 to 9,373 s each on 4 vCPUs (AMD EPYC, Intel Xeon).", "r²SCAN relaxation, 128 runs (166 atoms): 128 to 1,095 s each on 16 vCPUs (AMD EPYC, Intel Xeon).", "HSE06 single point, 4 runs (166 atoms): 546 to 1,048 s each on 16 vCPUs (AMD EPYC, Intel Xeon)."]}